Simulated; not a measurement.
{"formula": "SrPdIn2", "space_group": "Cmcm", "property": "phonon spectrum", "method": {"name": "harmonic phonons by finite displacements in r²SCAN", "program": "The DFT code for the forces and phonopy 4.13 for the interpolation, with our own scripts for the force constants and sums", "known_error": "In our tests on crystals that r²SCAN makes metals without moments, the entropy at 298 K was typically 2% from the measured one and at worst 13% too low (13 crystals), the highest optical frequency at Γ, without any longitudinal shift, typically 4% and at worst 14% (14), and the zone's boundary wasn't tested."}, "notes": ["The force constants are from frozen waves at 14 distinct wavevectors, on a superlattice that is at least 15 Å across.", "The electrons are smeared by 0.15 eV, which weakens any anomaly that comes from the Fermi surface.", "The sums over the modes are given whether or not the crystal survives to each temperature, and leave out anharmonicity, thermal expansion and the electrons' part.", "The k-points can move a metal's low modes far: in our tests a denser mesh raised one by half in one metal, and made a large imaginary one real in another.", "An instability that the Fermi surface causes between the calculated wavevectors could be missed, as could a weak one to a uniform strain.", "The Debye temperature is that of a Debye spectrum with the same mean frequency, and can lie far from the usual one, which rests on the sound waves.", "The dispersion's lines are in the reciprocal axes of the conventional cell, and run from Γ up to the wave that doubles the primitive cell. A point with * is interpolated, which is least sure for the lowest branches, and can make a real mode imaginary.", "Wavevectors q are in the reciprocal axes of the conventional cell. After ≡ comes the shortest equivalent one."], "values": {"has_imaginary_modes": false, "highest_frequency_cm-1": 161, "optical_frequencies_at_gamma_cm-1": [69, 71, 76, 81, 86, 89, 93, 97, 98, 104, 106, 115, 122, 125, 129, 134, 140, 141, 145, 145, 153], "frequencies_at_zone_boundary_cm-1": {"q = (0, 0, 1/2)": [37, 37, 50, 50, 71, 71, 91, 91, 91, 91, 96, 96, 102, 102, 114, 114, 124, 124, 139, 139, 143, 143, 156, 156], "q = (1/2, 1/2, 0)": [44, 56, 62, 68, 76, 78, 82, 83, 85, 87, 89, 94, 107, 107, 114, 116, 121, 122, 134, 145, 149, 150, 153, 156], "q = (1, 0, 0) ≡ (0, 1, 0)": [45, 51, 55, 55, 57, 64, 86, 90, 91, 91, 93, 95, 96, 111, 114, 119, 121, 121, 132, 140, 146, 146, 150, 155], "q = (1, 0, 1/2) ≡ (0, 1, 1/2)": [51, 51, 61, 61, 62, 62, 77, 77, 91, 91, 99, 99, 108, 108, 111, 111, 125, 125, 131, 131, 141, 141, 161, 161], "q = (1/2, 1/2, 1/2)": [56, 56, 69, 69, 73, 73, 78, 78, 88, 88, 94, 94, 102, 102, 118, 118, 129, 129, 134, 134, 146, 146, 159, 159]}, "dispersion_cm-1": {"(ζ, 0, 0)": {"ζ = 0": [0, 0, 0, 69, 71, 76, 81, 86, 89, 93, 97, 98, 104, 106, 115, 122, 125, 129, 134, 140, 141, 145, 145, 153], "ζ = 1/4*": [35, 46, 65, 68, 72, 73, 77, 82, 85, 86, 90, 95, 104, 105, 116, 121, 123, 129, 140, 143, 144, 147, 150, 152], "ζ = 1/2": [50, 58, 62, 64, 78, 79, 81, 82, 83, 88, 90, 97, 101, 105, 115, 118, 122, 123, 133, 147, 148, 151, 152, 156], "ζ = 3/4*": [47, 56, 60, 61, 64, 78, 83, 86, 88, 90, 92, 92, 99, 104, 105, 119, 122, 133, 138, 143, 144, 147, 152, 155], "ζ = 1": [45, 51, 55, 55, 57, 64, 86, 90, 91, 91, 93, 95, 96, 111, 114, 119, 121, 121, 132, 140, 146, 146, 150, 155]}, "(0, ζ, 0)": {"ζ = 0": [0, 0, 0, 69, 71, 76, 81, 86, 89, 93, 97, 98, 104, 106, 115, 122, 125, 129, 134, 140, 141, 145, 145, 153], "ζ = 1/4*": [14, 14, 21, 67, 73, 75, 78, 86, 89, 92, 97, 100, 103, 108, 115, 121, 122, 133, 133, 139, 140, 146, 146, 153], "ζ = 1/2": [27, 28, 41, 62, 71, 71, 78, 86, 89, 90, 95, 100, 105, 109, 113, 115, 122, 133, 135, 140, 140, 146, 148, 154], "ζ = 3/4*": [38, 42, 57, 58, 62, 65, 85, 86, 89, 90, 93, 97, 103, 109, 114, 115, 122, 128, 132, 140, 145, 146, 149, 155], "ζ = 1": [45, 51, 55, 55, 57, 64, 86, 90, 91, 91, 93, 95, 96, 111, 114, 119, 121, 121, 132, 140, 146, 146, 150, 155]}, "(0, 0, ζ)": {"ζ = 0": [0, 0, 0, 69, 71, 76, 81, 86, 89, 93, 97, 98, 104, 106, 115, 122, 125, 129, 134, 140, 141, 145, 145, 153], "ζ = 1/8*": [10, 14, 19, 63, 73, 77, 83, 86, 87, 95, 97, 100, 102, 105, 116, 116, 127, 128, 134, 140, 144, 145, 145, 154], "ζ = 1/4*": [20, 27, 35, 57, 68, 84, 84, 86, 89, 93, 99, 102, 103, 103, 108, 117, 126, 126, 135, 141, 144, 144, 149, 155], "ζ = 3/8*": [29, 39, 42, 60, 60, 81, 88, 90, 92, 93, 94, 98, 103, 104, 109, 116, 124, 125, 137, 142, 142, 144, 154, 156], "ζ = 1/2": [37, 37, 50, 50, 71, 71, 91, 91, 91, 91, 96, 96, 102, 102, 114, 114, 124, 124, 139, 139, 143, 143, 156, 156]}}, "density_of_states": {"bin_width_cm-1": 10, "percent_of_modes": [0, 0, 1, 2, 3, 6, 7, 9, 11, 11, 10, 8, 7, 8, 10, 8, 0]}, "mean_frequency_cm-1": 102, "mean_frequency_by_element_cm-1": {"Sr": 103, "Pd": 106, "In": 99}, "debye_temperature_of_the_mean_frequency_K": 196, "widest_gap_cm-1": 0, "zero_point_energy_meV_per_atom": 19.0, "vibrational_free_energy_meV_per_atom": {"50 K": 18, "100 K": 11, "200 K": -18, "298 K": -59, "600 K": -228, "1000 K": -512}, "vibrational_entropy_J_per_K_mol_atoms": {"50 K": 7.3, "100 K": 19.2, "200 K": 34.8, "298 K": 44.5, "600 K": 61.7, "1000 K": 74.4}, "isochoric_heat_capacity_J_per_K_mol_atoms": {"50 K": 13.0, "100 K": 20.7, "200 K": 23.7, "298 K": 24.4, "600 K": 24.8, "1000 K": 24.9}, "isochoric_specific_heat_at_298_K_J_per_g_K": 0.23, "mean_on_site_force_constant_N_per_m": {"Sr": 60, "Pd": 78, "In": 75}, "rms_displacement_along_one_axis_at_298_K_Å": {"Sr": 0.11, "Pd": 0.102, "In": 0.105}, "rms_displacement_along_one_axis_at_0_K_Å": {"Sr": 0.046, "Pd": 0.042, "In": 0.042}, "rms_displacement_by_axis_at_298_K_Å": {"Sr": {"a": 0.112, "b": 0.103, "c": 0.114}, "Pd": {"a": 0.097, "b": 0.106, "c": 0.102}, "In": {"a": 0.098, "b": 0.12, "c": 0.093}}}, "structure": {"cell": {"a": 4.53, "b": 11.004, "c": 7.934}, "sites": [["Sr", "4c", 0, 0.0592, 0.25], ["Pd", "4c", 0, 0.78, 0.25], ["In", "8f", 0, 0.3461, 0.0548]], "relaxed_in": "r²SCAN", "starting_structure": "a calculated one from the Materials Project"}, "ground_state": {"method": "r²SCAN", "program": "dft", "energy_above_hull_meV_per_atom": 0, "magnetic_order": "none"}, "notes_on_the_results": {"notes": ["The zone's boundary is listed only where a wave doubles the cell. The softest mode there has 56% of its kinetic energy on In, 26% on Pd and 18% on Sr, and moves the atoms mostly along b.", "The spectrum has no gap wider than 6 cm⁻¹."]}, "run_times": {"this_property": ["r²SCAN single point, 75 runs: from 27 s (8 atoms, 512 k-points) to 3.8 min (32 atoms, 128 k-points) on 16 vCPUs (AMD EPYC), summing to 2.0 h.", "phonopy, phonon spectrum and thermal properties from given force constants (8 atoms): 2 s on 4 vCPUs (AMD EPYC).", "phonopy, phonon density of states from given force constants (8 atoms): 2 s on 4 vCPUs (AMD EPYC).", "phonopy, phonon dispersion from given force constants (8 atoms): 1 s on 4 vCPUs (AMD EPYC).", "Together these used 33 vCPU-hours."]}}